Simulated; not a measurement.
{"formula": "Zr3O3N2", "space_group": "Cmcm", "property": "band gap under pressure", "method": {"name": "r²SCAN, from cells of slightly less and more volume with the shape and atoms relaxed, at 0 K", "program": "dft", "known_error": "In our tests of r²SCAN on nine mostly stiff crystals without moments, the gap's dE/d ln V was on average 1.0 eV from the measured one and its dE/dP 7 meV per GPa, though a soft crystal's error per GPa can be many times that."}, "notes": ["The remaining notes are on the crystal's structure and ground state.", "The gap in r²SCAN is typically 20 to 30% too narrow, by our tests."], "structure": {"cell": {"a": 4.048, "b": 10.643, "c": 10.646}, "sites": [["Zr", "4c", 0, 0.1909, 0.25], ["Zr", "8f", 0, 0.1434, 0.5577], ["O", "4c", 0, 0.753, 0.25], ["O", "8f", 0, 0.0436, 0.1156], ["N", "8f", 0, 0.2987, 0.0789]], "relaxed_in": "r²SCAN", "starting_structure": "a calculated one from the Materials Project"}, "values": {"gap_slope_with_pressure_meV_per_GPa": 6.8, "gap_slope_with_log_volume_eV": -1.24, "least_direct_gap_slope_with_log_volume_eV": -1.93, "hydrostatic_bulk_modulus_GPa": 183}, "ground_state": {"method": "r²SCAN", "program": "dft", "energy_above_hull_meV_per_atom": 7, "band_gap_eV": 3.26, "magnetic_order": "none"}, "notes_on_the_results": {"notes": ["With 2% less and more volume (steps of 0.02 in ln V), and the shape and atoms relaxed, the pressure changes by +3.83 and −3.51 GPa, which is a bulk modulus of 183 GPa. Each 1% of volume changes a by 0.29%, b by 0.34% and c by 0.37%.", "The r²SCAN gap changes by +25 meV when squeezed and by −25 meV when stretched, so dE/d ln V is −1.24 eV and dE/dP is 6.8 meV per GPa.", "The least direct gap changes by +40 meV when squeezed and by −37 meV when stretched, so its dE/d ln V is −1.93 eV and its dE/dP is 10.5 meV per GPa."]}, "run_times": {"this_property": ["r²SCAN relaxation in a fixed cell, 6 runs (16 atoms, 180 k-points): from 9 s (2 steps) to 16 s (4 steps) on 16 vCPUs (AMD EPYC), summing to 77 s.", "r²SCAN single point with band energies, 3 runs (16 atoms, 48 k-points, bands at 32 k-points): 15 s each on 4 vCPUs (AMD EPYC), summing to 45 s.", "Together these used 24 vCPU-minutes."]}}